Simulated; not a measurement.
{"formula": "Y2PtIn3", "space_group": "Pmm2", "property": "plasma frequency and Fermi velocity", "method": {"name": "r²SCAN", "program": "The DFT code and BoltzTraP2 26.3.1", "known_error": "In our tests on 28 metals, its plasma frequencies missed the measured ones by 13% in the median and were mostly too high, most of all in the magnets Fe and FeSn, at 1.7 and 2.6 times the measured."}, "notes": ["BoltzTraP2 interpolated the bands from 602 irreducible k-points. The sums over the Fermi surface are at 300 K, without spin–orbit coupling. The plasma frequency is Drude's, unscreened. All electrons are taken to have one mean free path λ, which isn't calculated. Correlations that make electrons heavier are left out."], "values": {"plasma_frequency_eV": 4.19, "rms_fermi_velocity_1e5_m_per_s": 5.59, "resistivity_times_mean_free_path_1e-16_ohm_m2": 17.1, "lowest_plasma_frequency_eV": 2.57, "highest_plasma_frequency_eV": 5.74, "resistivity_times_mean_free_path_along_best_axis_1e-16_ohm_m2": 9.54, "resistivity_times_mean_free_path_along_worst_axis_1e-16_ohm_m2": 40.9}, "structure": {"cell": {"a": 3.659, "b": 4.771, "c": 8.238}, "sites": [["Y", "1a", 0, 0, 0], ["Y", "1b", 0, 0.5, 0.4415], ["Pt", "1c", 0.5, 0, 0.2913], ["In", "1c", 0.5, 0, 0.6185], ["In", "1d", 0.5, 0.5, 0.1356], ["In", "1d", 0.5, 0.5, 0.7959]], "relaxed_in": "r²SCAN", "starting_structure": "a calculated one from the Alexandria database"}, "ground_state": {"method": "r²SCAN", "program": "dft", "energy_above_hull_meV_per_atom": 108, "magnetic_order": "none"}, "notes_on_the_results": {"notes": ["The plasma frequency is 5.74 eV along a, 3.62 along b and 2.57 along c, with a root mean square of 4.19. On their own k-mesh, these sums have 0.51 states per eV and atom at the Fermi level.", "The resistivity times λ is 9.54 × 10⁻¹⁶ Ω m² along a, 21.6 along b and 40.9 along c, with a harmonic mean of 17.1."]}, "run_times": {"this_property": ["r²SCAN single point with band energies (6 atoms, 288 k-points, bands at 100 k-points): 22 s on 4 vCPUs (Intel Xeon).", "r²SCAN single point with band energies, 4 runs (6 atoms, 288 k-points): from 7 s (bands at 245 k-points) to 10 s (bands at 602 k-points) on 16 vCPUs (AMD EPYC), summing to 36 s.", "BoltzTraP2, band interpolation and Boltzmann transport, 3 runs (6 atoms, 5 bands): from 8 s (100 irreducible k-points) to 10 s (602 irreducible k-points) on 4 vCPUs (AMD EPYC), summing to 27 s.", "Together these used 13 vCPU-minutes."]}}